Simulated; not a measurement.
{"formula": "GdB6", "space_group": "Pm-3m", "property": "optical response and colour of a metal", "method": {"name": "r²SCAN", "program": "dft", "known_error": "In our tests on 21 metals, its reflectance near 633 nm missed the measured one by 4 percentage points in the median, but by 19 to 28 in copper, TiN and AuAl₂, and in an earlier test by 38 in VN."}, "notes": ["The spectrum is that of independent particles, without local fields or spin–orbit coupling. The free electrons' damping isn't calculated, but taken as 0.1 eV. The transitions between bands are smeared by 0.1 eV, and their lifetimes, which would smooth peaks and dips, are left out.", "A reflectance is a flat surface's at normal incidence, and the colour is that of its mirror reflection in daylight. They and ε are means over polarisations. The film is free-standing and has that mean ε, and the sunlight is AM1.5G. The sphere is far smaller than the wavelength, and a value for a range is a mean over photon energy. The dip is the lowest clear local minimum from 390 to 750 nm, and its place is only rough.", "The lowest plasmon is taken as the first energy at which ε₁ rises through zero with an ε₂ under 2, or under 5 if that zero is sharp. The strongest peak of energy loss can lie far higher.", "The remaining notes are on the crystal's structure and ground state.", "r²SCAN can choose the wrong magnetic order in a metal."], "caution": "Some of these results are doubtful; see the notes after them.", "values": {"unscreened_plasma_energy_of_free_electrons_eV": 4.98, "polarisation_of_plasmon_and_onset": "in the direction in which the crystal conducts best", "lowest_plasmon_eV": 1.97, "interband_onset_eV": null, "width_of_clear_window_above_plasmon_eV": 0.0, "reflectance_percent": {"450 nm": 23, "550 nm": 18, "633 nm": 26, "650 nm": 37}, "permittivity_at_633_nm": {"ε1": -0.39, "ε2": 2.4}, "dip_in_reflectance": {"wavelength_nm": 590, "reflectance_percent": 12}, "interband_ε2": {"0.5 eV": 12, "0.75 eV": 20, "1 eV": 19, "1.25 eV": 13, "1.5 eV": 6.2, "2 eV": 2.0, "3 eV": 4.5, "5 eV": 8.2}, "plasmonic_quality_−ε1/ε2_at_633_nm": 0.17, "colour_CIELAB": {"L*": 50, "a*": 3, "b*": -9, "C*": 9}, "sunlight_absorbed_by_an_opaque_piece_percent": 49, "daylight_through_a_10_nm_film_percent": 71, "width_of_hyperbolic_range_eV": null, "absorption_of_a_small_sphere_in_water_um2_per_um3": {"400 to 700 nm": 19, "700 to 1350 nm": 14}, "mean_interband_ε2_from_800_to_2500_nm": 15}, "structure": {"cell": {"a": 4.1}, "sites": [["Gd", "1a", 0, 0, 0], ["B", "6f", 0.1991, 0.5, 0.5]], "relaxed_in": "r²SCAN", "starting_structure": "a measured one from the Crystallography Open Database"}, "ground_state": {"method": "r²SCAN", "program": "dft", "energy_above_hull_meV_per_atom": 0, "magnetic_order": "antiferromagnetic"}, "notes_on_the_results": {"notes": ["The free electrons' plasma energy is 4.98 eV (5.4 along a, 4.8 along c and 4.8 along b). The plasmon is given for light polarised in the direction in which the crystal conducts best. With the transitions between bands, the lowest plasmon lies at 1.97 eV, where that polarisation's ε₁ rises through zero and ε₂, with the free electrons' part, is 2.1. With such a loss a zero counts only if its width is under a fifth of its energy, and this one's width is 0.24 eV, which depends on the assumed damping.", "Up to 8 eV, the mean ε₂ of the transitions between bands has local peaks of 20 at 0.8 eV and 9.7 at 4.2 eV. For light polarised in the direction in which the crystal conducts best, the ε₂ of the transitions between bands is already over 1 at 0.3 eV, the lowest energy that is looked at, so no onset is given. It is over 1 at the plasmon, so no clear window, in which it would stay under 1, opens there.", "At 633 nm, depending on the polarisation, the reflectance runs from 24 to 27%, a contrast of 3 points.", "Between 0.5 and 5 eV, a small sphere of it in water absorbs with its most prominent peak at 1.82 eV, where its cross-section for each volume is 62 μm² per μm³ and ε is −2.8 + 2.7i. The sphere's plasmon needs ε₁ near −3.5 and a small ε₂.", "From 7.61 eV to 7.90 eV, ε₁ is negative for one polarisation and positive for another, and that is the widest of several such stretches. But to count as hyperbolic it has to be larger in size than ε₂ in both, and no such range is 0.05 eV wide. Within that stretch it comes nearest at 7.72 eV, where ε is −0.33 + 5.8i along a and 0.13 + 5.9i along b.", "These are the figures of the magnetic order that is given, and can change much with that order. The plasma energy and colour can be far off if the moments are false. Its magnetic order, with its orbitals, has less symmetry than the structure, and so adds to any difference between polarisations. Domains, or warmth, would average that part out. r²SCAN misplaces the f levels of Gd, so the transitions from or to them are unreliable.", "The order of its spins splits polarisations that the structure makes alike, so its contrast between polarisations and any hyperbolic range may owe something to that order, and aren't given as values."]}, "run_times": {"this_property": ["r²SCAN single point with independent-particle optics (14 atoms, 686 k-points, 72 empty bands, spin-polarised): 7.4 min on 16 vCPUs (AMD EPYC)."]}}